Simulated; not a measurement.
{"formula": "MgMnRh4Ga2", "space_group": "P4/mmm", "property": "electric field gradients and quadrupole couplings", "method": {"name": "r²SCAN", "program": "dft", "known_error": "In our tests on 74 crystals, none a known magnet or with a U, 83 quadrupole couplings lay typically 10% from the measured ones, but small ones can be far off, and in four salts with nearly degenerate d orbitals Fe's Mössbauer splittings were mostly 1.6 to 3 times too large."}, "notes": ["The gradients are for atoms at rest. Vzz is the tensor's principal value of largest size. A coupling is the size of eQVzz/h, for the isotope's tabulated quadrupole moment Q (Stone, IAEA, INDC(NDS)-0833, 2021). A site's number counts its element's sites in the structure's order.", "The remaining notes are on the crystal's structure and ground state.", "r²SCAN can give a metal moments that are too large, or that the real one lacks, and can choose the wrong order."], "caution": "Some of these results are doubtful; see the notes after them.", "values": {"sites": {"Mg": {"Vzz_1e21_V_per_m2": -0.04, "asymmetry": 0.12, "isotope": "25Mg", "quadrupole_coupling_size_MHz": 0.217, "highest_NQR_line_MHz": 0.065}, "Mn": {"Vzz_1e21_V_per_m2": null}, "Rh": {"Vzz_1e21_V_per_m2": 0.53, "asymmetry": 0.35}, "Ga1": {"Vzz_1e21_V_per_m2": -0.24, "asymmetry": 0.84, "Vzz_axis": "along c", "isotope": "69Ga", "quadrupole_coupling_size_MHz": 1.0, "highest_NQR_line_MHz": 0.555}, "Ga2": {"Vzz_1e21_V_per_m2": 0.27, "asymmetry": 0.83, "Vzz_axis": "along c", "isotope": "69Ga", "quadrupole_coupling_size_MHz": 1.12, "highest_NQR_line_MHz": 0.62}}}, "structure": {"cell": {"a": 4.267, "c": 6.04}, "sites": [["Mg", "1a", 0, 0, 0], ["Mn", "1d", 0.5, 0.5, 0.5], ["Rh", "4i", 0, 0.5, 0.2538], ["Ga", "1b", 0, 0, 0.5], ["Ga", "1c", 0.5, 0.5, 0]], "relaxed_in": "r²SCAN", "starting_structure": "a calculated one from the Open Quantum Materials Database"}, "ground_state": {"method": "r²SCAN", "program": "dft", "energy_above_hull_meV_per_atom": 0, "magnetic_order": "antiferromagnetic"}, "notes_on_the_results": {"notes": ["In 10²¹ V/m², Vzz comes out as −0.19 (asymmetry 0.04) at Mn. That isn't given as a value, since it changes much with the k-points.", "At Ga2, a coarser mesh of k-points changes the gradient by 11%.", "By Löwdin's projections, Ga1's p orbital along the axis of Vzz holds 0.84 electrons, and the two across it 0.81 each on average; Ga2's p orbital along the axis of Vzz holds 0.83 electrons, and the two across it 0.86 each on average. These counts move charge from anions to cations, so they compare only between sites with like neighbours, and to about 0.03 electron. In our tests an imbalance of under 0.2 electron followed the gradient poorly.", "At Mg and Rh, a coarser mesh of k-points may change the gradient by up to a quarter, or by 0.04 × 10²¹ V/m² where it is small.", "The gradients are those of the magnetic state, whose order, uneven filling of the orbitals or slight distortion can give a site a gradient or an asymmetry that the structure's symmetry forbids. Where it makes a site's atoms differ, the largest is given. Vzz runs from +0.48 to +0.53 at Rh. An NQR line leaves out the hyperfine field of that order, which would split it.", "Where the asymmetry is near 1, Vzz's sign and axis say little."]}, "run_times": {"this_property": ["r²SCAN single point with electric field gradients, 2 runs (16 atoms, spin-polarised): 31 s (384 k-points) and 48 s (864 k-points) on 16 vCPUs (AMD EPYC).", "r²SCAN single point (16 atoms, 384 k-points, spin-polarised): 40 s on 16 vCPUs (AMD EPYC).", "Together these used 32 vCPU-minutes."]}}